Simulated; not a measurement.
{"formula": "AgZnPO4", "space_group": "P2_1", "property": "orbital make-up of the electronic states", "method": {"name": "r²SCAN, with Löwdin's projections of the states", "program": "our DFT code", "known_error": "In our tests on 61 crystals, our DFT code and VASP agreed within 0.05 eV on a centre and 1 point on a share nine times in ten, but another choice of orbitals often changes a share by 10 to 60% of itself, and typically moves a centre by 0.1 eV, or by 0.3 for an early metal's d and 0.7 for a metal's p."}, "notes": ["Our DFT code projects the states on free atoms' orbitals, made orthogonal by Löwdin's method, and our own script averages over energy, so counts and shares are approximate.", "A shell's centre is the mean energy of the middle 80% of its filled states, over all its element's atoms, and its marks are the means around their 10% and 90% points. Its count includes its share of the bonds, so a formally empty shell has one too.", "What a shell has below the lowest energy that is counted, as in the 2s bands of N, O and F, is left out, so its count can be short.", "In our tests against measurement (in arXiv:1505.05245 and arXiv:2007.11150), r²SCAN put the d states of Zn and Cd 1.6 to 3.2 eV too high.", "Energies are from the valence-band top, and states are counted down to −12 eV, or −17 for Zn 3d. A shell may have gaps between its marks, so its centre is a mean and needn't be a level. Weight in a distant band can pull a mark far out, and the centre too.", "The shares of the highest filled and the lowest empty state are means over any states that are degenerate with them. Those within 0.3 eV can differ, since a flatter band nearby can outweigh that state.", "The remaining notes are on the crystal's structure and ground state.", "r²SCAN puts Cu's and Ag's filled d levels too high, so such a compound's gap is typically 0.8 to 1.5 eV too narrow, and can close."], "caution": "Some of these results are doubtful; see the notes after them.", "structure": {"cell": {"a": 5.009, "b": 8.322, "c": 8.889, "beta": 90.42}, "sites": [["Ag", "2a", 0.0392, 0, -0.0018], ["Ag", "2a", 0.459, 0.0055, 0.5073], ["Zn", "2a", 0.0555, 0.6927, 0.6689], ["Zn", "2a", 0.4785, 0.6879, 0.171], ["P", "2a", 0.0211, 0.3098, 0.6652], ["P", "2a", 0.4368, 0.2979, 0.1655], ["O", "2a", 0.1574, 0.7789, 0.474], ["O", "2a", 0.1641, 0.8195, 0.1967], ["O", "2a", 0.1734, 0.4703, 0.6519], ["O", "2a", 0.2301, 0.1745, 0.6821], ["O", "2a", 0.2565, 0.798, 0.8266], ["O", "2a", 0.3243, 0.2101, 0.3039], ["O", "2a", 0.3289, 0.4717, 0.163], ["O", "2a", 0.3403, 0.2139, 0.0199]], "relaxed_in": "r²SCAN", "starting_structure": "a calculated one from the Alexandria database"}, "values": {"filled_shells": {"Ag 4d": {"electrons_per_atom": 9.9, "centre_eV": -1.05, "lower_mark_eV": -2.7, "upper_mark_eV": -0.2}, "Zn 3d": {"electrons_per_atom": 9.9, "centre_eV": -4.63, "lower_mark_eV": -6.3, "upper_mark_eV": -2.5}, "P 3p": {"electrons_per_atom": 1.1, "centre_eV": -5.85, "lower_mark_eV": -7.0, "upper_mark_eV": -2.9}, "O 2p": {"electrons_per_atom": 5.1, "centre_eV": -3.69, "lower_mark_eV": -7.2, "upper_mark_eV": -0.9}}, "shares_within_0.3_eV_of_the_valence_band_top_percent": {"Ag 4d": 61, "O 2p": 34, "Zn 3d": 1, "the rest": 3}, "shares_within_0.3_eV_of_the_conduction_band_bottom_percent": {"O 2p": 3, "Ag 4d": 1, "the rest": 95}, "shares_of_the_highest_filled_state_percent": {"Ag 4d": 54, "O 2p": 41, "Zn 3d": 2, "the rest": 3}, "shares_of_the_lowest_empty_state_percent": {"Ag 4d": 1, "O 2p": 1, "the rest": 98}}, "ground_state": {"method": "r²SCAN", "program": "our DFT code", "energy_above_hull_meV_per_atom": 9, "magnetic_order": "none"}, "notes_on_the_results": {"notes": ["The rest of the states lies in shells that aren't named, such as most elements' outer s, or in no orbital, as between the atoms. At the conduction-band bottom it is so large that the named shells are a poor description. Most metals' empty p shells aren't projected on, so their neighbours' counts and shares take in part of that weight.", "The remaining notes are on the crystal's structure and ground state.", "The crystal lies 9 meV per atom above another structure of this formula, a measured one (COD 2228075) in space group P2_1/c."]}, "run_times": {"this_property": ["Our DFT code, r²SCAN single point with density of states (28 atoms, 45 k-points, 539-point k-mesh for the density of states): 73 s on 16 vCPUs (AMD EPYC)."]}}